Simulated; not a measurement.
{"formula": "NbFe4Co", "space_group": "F-43m", "property": "Bader charges", "method": {"name": "r²SCAN, with Bader's analysis of the density", "program": "our DFT code", "known_error": "In our tests on over 100 crystals, our DFT code's and VASP's mean charges of an element differed by 0.01 e in the median, and by about 0.3 e at most, in perchlorates, where our DFT code's match a calculation with all the electrons."}, "notes": ["A Bader charge is not an oxidation state: in a salt it's usually smaller, and in an alloy it also counts how the atoms share the space.", "Our own script averages the atoms' charges, and gives any maximum of the density on a bond between two like atoms of a non-metal or metalloid to those atoms.", "Electrons between the atoms, as in an electride, count as an atom's unless the density has a maximum there.", "The remaining notes are on the crystal's structure and ground state.", "r²SCAN puts the magnetic metals Cr, Fe and Co too low in energy beside many of their compounds, so one that has been made can seem unstable, most of all where that element is among its competing phases.", "r²SCAN can give a metal moments that are too large, or that the real one lacks, and can choose the wrong order."], "structure": {"cell": {"a": 6.713}, "sites": [["Nb", "4a", 0, 0, 0], ["Fe", "16e", 0.6248, 0.6248, 0.6248], ["Co", "4c", 0.25, 0.25, 0.25]], "relaxed_in": "r²SCAN", "starting_structure": "a calculated one from the Alexandria database"}, "values": {"mean_charges_e": {"Nb": 1.12, "Fe": -0.25, "Co": -0.11}, "mean_basin_volumes_Å3": {"Nb": 14.0, "Fe": 12.1, "Co": 13.3}}, "ground_state": {"method": "r²SCAN", "program": "our DFT code", "energy_above_hull_meV_per_atom": 155, "magnetic_order": "ferrimagnetic"}, "run_times": {"this_property": ["Our DFT code, r²SCAN single point with Bader charges (6 atoms, 11×11×11 k-mesh, spin-polarised): 1.8 min on 4 vCPUs (Intel Xeon)."]}}